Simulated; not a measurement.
{"formula": "PbO2", "space_group": "Pbcn", "property": "point defect", "of": {"defect": "interstitial H"}, "method": {"name": "r²SCAN supercell at one k-point, searched from several starting structures in PBEsol, corrected for its size, and set against HSE06's band edges", "program": "VASP 6.6.1, with our DFT code for the band edges and the permittivity, and pydefect 0.10.1 for the correction", "known_error": "Hydrogen's levels were 0.07 eV from measured ones on average in eight semiconductors; formation energies were 0.5 eV off for Schottky and Frenkel pairs, nearly all in halides, and a like calculation of neutral oxygen vacancies was 0.8 eV off; those tests had no host whose gap r²SCAN closes."}, "notes": ["Charges from +1 to −1 were calculated, in a supercell of 48 atoms whose images lie 9.5 Å apart. There, at one mean-value k-point, away from Γ, VASP relaxed ten defect structures with PBEsol, and then, with r²SCAN, the best at each charge that the defect held. A relaxation stops, often at its first step in the second functional, once it is predicted to gain under 4 meV more in the first or 8 meV in the second, and that gain is counted. One that runs out of steps may have up to 50 meV left. The size correction (after Kumagai and Oba) uses a static permittivity of 18 to 23 by axis, from our DFT code's perturbation theory with r²SCAN. That functional gives this crystal next to no gap, so the permittivity is a rough one, from a coarse k-mesh that avoids the points of high symmetry, and with the response to a field in HSE06.", "Steam and hydrogen's other gaseous compounds are counted only as solids at 0 K, so in a crystal that hydrogen reduces easily the true formation energy is higher.", "The values leave out spin–orbit coupling."], "caution": "Some of these results are doubtful; see the notes after them.", "structure": {"cell": {"a": 5.044, "b": 5.949, "c": 5.479}, "sites": [["Pb", "4c", 0, 0.179, 0.25], ["O", "8d", 0.2325, 0.0958, 0.5722]], "relaxed_in": "r²SCAN", "starting_structure": "a measured one from the Crystallography Open Database"}, "values": {"host_band_gap_eV": 0.2, "stable_charges": [1, 0], "further_charges_may_be_stable": true, "transition_levels": [{"charges": "+1/0", "above_valence_band_eV": null, "below_conduction_band_eV": null}], "formation_energy_with_fermi_level_at_valence_band_top_eV": {"+1": -1.86, "0": null}, "formation_energy_with_fermi_level_in_mid_gap_eV": null, "growth_for_these_energies": {"chemical_potentials_from_elements_at_0_K_eV": {"H": -1.44}, "in_equilibrium_with": ["solid H₂O from the Materials Project", "solid Pb₃O₄ from the Materials Project"]}}, "ground_state": {"method": "r²SCAN", "program": "our DFT code", "energy_above_hull_meV_per_atom": 0, "magnetic_order": "none"}, "notes_on_the_results": {"notes": ["Its formation energy is below zero at every Fermi level, so either the crystal takes up this defect in bulk, or a competing phase that would limit it isn't listed.", "Aligned by the mean electrostatic potential, HSE06's valence-band top lies 0.69 eV below r²SCAN's, and its conduction-band bottom 0.46 eV below r²SCAN's, whose bands overlap by 0.03 eV with the supercell's settings. Since its bands meet or nearly do, r²SCAN's edges needn't be the same states as HSE06's, so whatever rests on them is rough. Unless it is said below, a deep level stays put while those edges move, so its depth changes by that edge's shift.", "The level (+1/0) isn't settled: at a charge of 0, no state was found that holds its electron, but with a calculated band mass of 3.9 free-electron masses that would be bound too tightly for a hydrogen-like model. It isn't known whether the defect can turn negative.", "At a charge of +1, it has 1 O at 1.04 Å.", "By these energies the crystal can't form from O₂ at 1000 K and 1 bar (−1.10 eV for O), so the growth that needs the least of that gas is taken, whether or not it is the best. From H₂ gas at 1000 K and 1 bar, whatever else that would form, H⁺ costs −2.59 eV with the Fermi level at the valence-band top.", "These further numbers aren't settled. With a calculated band mass of 3.9 free-electron masses, a hydrogen-like model would bind the electron at a charge of 0 by roughly 0.13 eV, though it doesn't hold for so tight an orbit.", "These numbers aren't settled, and are only for information. With the Fermi level at the valence-band top, the formation energy came out at −1.78 eV or less at a charge of 0. A bound isn't a run's energy, but that of the next charge with a weakly bound carrier added. In mid-gap the formation energy came out at −1.78 eV or less.", "With so narrow a gap in r²SCAN the bands are far from parabolic, so the band mass is rough, and so is a shallow level's depth. Only the nearest neighbours are listed, so longer bonds may be left out.", "Another form of this crystal is 2 meV per atom lower, so this one may be unstable to a distortion that this supercell can't hold.", "The remaining notes are on the crystal's structure and ground state.", "The ground state's bands, in r²SCAN, touch or overlap only slightly, and that functional can close a real gap."]}, "run_times": {"this_property": ["Our DFT code, r²SCAN single point (12 atoms, 54 k-points): 4 s on 4 vCPUs (AMD EPYC 9R45).", "Our DFT code, HSE06 single point with band energies, 3 runs (12 atoms, 108 k-points, bands at 4 k-points): 75 to 94 s each on 16 vCPUs (AMD EPYC), summing to 4.3 min.", "Our DFT code, r²SCAN single point with band energies (12 atoms, 108 k-points, bands at 4 k-points): 5 s on 4 vCPUs (AMD EPYC 9R45).", "Our DFT code, r²SCAN DFPT permittivity and Born charges with their ground state, stopped by an error (12 atoms, 54 k-points): 2.1 min on 16 vCPUs (AMD EPYC).", "Our DFT code, HSE06 DFPT permittivity and Born charges with their ground state (12 atoms, 54 k-points): 6.7 min on 16 vCPUs (Intel Xeon 6975P-C).", "Our DFT code, r²SCAN DFPT Γ-point phonons with their ground state (12 atoms, 54 k-points): 12 min on 16 vCPUs (Intel Xeon).", "pydefect, finite-size charge corrections, 10 runs: 2 s each on 4 vCPUs (Intel Xeon), summing to 20 s.", "Its runs, timed or not, include those on the perfect crystal, and any on an element, but not those behind its hull of competing phases."]}}